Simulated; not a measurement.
{"what": "the Si 2p XPS line, atom by atom", "series": ["the Si 2p line in this stack, by the atom's bonds and depth, with typical atoms of the commonest and the most unlike bondings"], "stack": "amorphous SiO₂ on β-Ga₂O₃(010)", "model": "The clean cell has 280 atoms and is 12.2 × 11.6 Å in the plane. It repeats 12 Å of β-Ga₂O₃ and 13 Å of amorphous SiO₂, with no vacuum. The periodic stack has 12 Å of β-Ga₂O₃(010), at its own lattice, and 13 Å of amorphous SiO₂, with two abrupt interfaces and no hydrogen. The glass was melted and quenched between the crystal's faces, with springs to keep the crystal whole, on the learned potential NEP89, and then annealed on the learned potential PET-MAD, while a restraint kept the layers from polarising along the normal. This one was chosen from 10 that r²SCAN relaxed, by their energies, gaps, built-in fields and odd coordinations. r²SCAN aged it by keeping whichever of 350 local disturbances lowered it, and relaxed its atoms and its period. In r²SCAN the clean stack has filled states on the interfaces' O up to 0.9 eV over the crystal's valence edge, which can take a hole from a defect. It is one model of many possible local structures.", "method": "XPS binding energies by ΔSCF in VASP 6.6.1, with plane waves to 420 eV and PAW potentials, in the screened hybrid HSE06, the meta-GGA r²SCAN and the GGA PBEsol, each self-consistent. A binding energy is the total energy with one core electron taken from one atom, less the ground state's, with the atoms held. The valence electrons relax about the hole. The hole is spherical and has no spin, and the other core electrons are frozen, so there are no multiplets, spin–orbit splittings, satellites or widths. The structures were relaxed beforehand in our DFT code's HSE06. The runs have the one k-point (¼, ¼, ¼). The electron leaves the cell, and the hole's periodic images are removed by this study's own solution of Komsa and Pasquarello's model, with the layers' calculated optical permittivities. That leaves a lone hole at its nearest interface, with the thick layer on each side going on for ever, and with any layer of under 8.5 Å between them as it is. No layer has free carriers. The PAW files are Ga_d, O and Si_GW. VASP's warning from BRMIX comes once, as a charged cell's run starts from neutral atoms' densities, and is harmless there. Where mixing didn't settle, a run went on by direct minimisation, and any error from FEXCP is that first try's.", "known_errors": "Against measurements, this study's HSE06 values (r²SCAN's at metals) were off on average by 0.32 eV (28.4%) in 55 shifts of atoms at interfaces or defects (with the right sign in 50 of the 51 of 0.3 eV or more), 0.33 eV (12.1%) in 16 shifts between layers (with the right sign in 16 of the 16 of 0.3 eV or more) and 0.42 eV (42% of a typical shift of 1 eV) in 38 lines counted from another element's or from a metal's Fermi level. Our marks are 25% with nine right signs in ten for each of the first two groups, and 0.5 eV for the third. By those, the first misses. Without GeO₂'s values, whose miss led us to change Ge's PAW file, the first group was 0.29 eV (26.6%) off, and the first misses. 49 more measured values have no calculated one. A measured peak's assignment to a bonding is itself often inferred, and some were measured on another shell, as Ga's and Ge's 3d. Of the shifts in the first two groups, Si's 36 were 0.20 eV (10.8%) off. As a test of the frozen core, HSE06's shifts between gas molecules were set against all-electron ΔSCF in PySCF: Si 2p was, on average over 5 shifts, 0.26 eV (12%) too large. In r²SCAN, a cell of twice the area moved six shifts in three clean stacks by up to 0.04 eV (4% of a shift of 1 eV), and a 4 × 4 mesh of k-points by up to 0.01. A shift between two layers includes this model's interface dipole. Its error can only be judged from the band offsets, which have the functional's own error too. In our DFT code's HSE06 its barrier for holes from β-Ga₂O₃ into amorphous SiO₂, as a mean over its interfaces, is 0.86 eV (86%) under the median of 3 laboratories' measurements, which span 0.8 eV.", "conventions": "A shift is positive where the binding energy is higher, and counts from a layer's mean line in the clean stack: Si 2p from that of the amorphous SiO₂. A mean line is that of the layer's regular inner atoms, with their mean initial state and the mean screening of up to three of them. A shift's initial-state part is that of the core's Kohn–Sham level in the ground state, and its final-state part is the rest, which comes from how the hole is screened. Each binding energy is calculated as a difference from the same line in a gas, and put on an absolute scale by the measured Si 2p at 107.3 eV in SiH₄ (as given in Ozaki, arXiv:1607.05544, 2016). A shift uses no measured value. The valence edge of β-Ga₂O₃ is its bulk's, at the layer's middle in the clean stack, in each functional's own bands, and a crystal's includes spin–orbit coupling. Its distance from this cell's last filled level is our DFT code's, with r²SCAN's for PBEsol. A measurement from the Fermi level is higher by that level's height over the edge. An IAO charge is an atom's charge in our DFT code's intrinsic atomic orbitals, in HSE06, without the hole. Atoms keep their numbers in the clean stack. A depth counts from the plane that divides two layers, which an interface's own atoms can lie on either side of. Interface 1 is β-Ga₂O₃(010) under amorphous SiO₂. Interface 2 is β-Ga₂O₃(010) over amorphous SiO₂.", "mean_lines": [{"line": "Si 2p", "layer": "amorphous SiO₂", "inner_atoms": 20, "of_which_a_hole_counts_in_the_mean": 3, "shift_eV": "the zero", "Si 2p binding energy from the valence edge of β-Ga₂O₃, eV": {"HSE06": 99.7, "r²SCAN": 100.52, "PBEsol": 100.59}, "standard_deviation_of_their_initial_state_shifts_in_PBEsol_eV": 0.2, "slope_of_the_layer's_initial_state_shifts_along_z_in_PBEsol_eV_per_nm": -0.36, "part of the line that is screening by the other layers, in the continuum model, eV": -0.08}], "atoms_with_a_hole": [{"atom": "Si192", "place": "0.6 Å into the amorphous SiO₂ from interface 1", "bonds_angstrom": {"O216": 1.575, "O242": 1.609, "O270": 1.673, "O229": 1.675}, "iao_charge": 1.79, "Si 2p shift, eV": {"HSE06": -0.3, "r²SCAN": -0.32, "PBEsol": -0.32}, "parts_of_PBEsol's_shift_eV": {"initial_state": 0.06, "final_state": -0.38}}, {"atom": "Si198", "place": "6.4 Å into the amorphous SiO₂ from interface 2", "bonds_angstrom": {"O277": 1.602, "O226": 1.603, "O264": 1.615, "O271": 1.62}, "iao_charge": 1.85, "Si 2p shift, eV": {"HSE06": -0.01, "r²SCAN": 0.0, "PBEsol": 0.0}, "parts_of_PBEsol's_shift_eV": {"initial_state": -0.02, "final_state": 0.02}}, {"atom": "Si196", "place": "6.0 Å into the amorphous SiO₂ from interface 2", "bonds_angstrom": {"O217": 1.6, "O259": 1.607, "O280": 1.62, "O206": 1.636}, "iao_charge": 1.81, "Si 2p shift, eV": {"HSE06": -0.25, "r²SCAN": -0.25, "PBEsol": -0.25}, "parts_of_PBEsol's_shift_eV": {"initial_state": -0.24, "final_state": -0.01}}, {"atom": "Si173", "place": "5.1 Å into the amorphous SiO₂ from interface 2", "bonds_angstrom": {"O233": 1.599, "O262": 1.615, "O267": 1.619, "O246": 1.633}, "iao_charge": 1.86, "Si 2p shift, eV": {"HSE06": 0.17, "r²SCAN": 0.17, "PBEsol": 0.17}, "parts_of_PBEsol's_shift_eV": {"initial_state": 0.17, "final_state": 0.0}}, {"atom": "Si175", "place": "0.5 Å into the amorphous SiO₂ from interface 2", "bonds_angstrom": {"O210": 1.57, "O235": 1.624, "O224": 1.648, "O253": 1.648}, "iao_charge": 1.84, "Si 2p shift, eV": {"HSE06": 0.19, "r²SCAN": 0.17, "PBEsol": 0.14}, "parts_of_PBEsol's_shift_eV": {"initial_state": 0.54, "final_state": -0.4}}], "agreement_of_the_functionals_on_those_shifts": {"margin": 0.1, "all methods": {"on_each_atom's_sign": {"agree": 4, "disagree": 0, "too_close_to_tell": 1}, "on_each_pair's_order": {"agree": 8, "disagree": 0, "too_close_to_tell": 2}}, "r²SCAN against HSE06": {"on_each_atom's_sign": {"agree": 4, "disagree": 0, "too_close_to_tell": 1}, "on_each_pair's_order": {"agree": 8, "disagree": 0, "too_close_to_tell": 2}, "mean_difference": -0.006, "mean_absolute_difference_as_percent_of_the_mean_size": 5.4, "mean_absolute_difference_in_changes_between_atoms_as_percent_of_their_mean_size": 5.7}, "PBEsol against HSE06": {"on_each_atom's_sign": {"agree": 4, "disagree": 0, "too_close_to_tell": 1}, "on_each_pair's_order": {"agree": 8, "disagree": 0, "too_close_to_tell": 2}, "mean_difference": -0.012, "mean_absolute_difference_as_percent_of_the_mean_size": 8.7, "mean_absolute_difference_in_changes_between_atoms_as_percent_of_their_mean_size": 10.0}}, "PBEsol's initial-state shifts of all the Si atoms, with no hole": [{"layer": "amorphous SiO₂", "bonded_to": "four O", "atoms": 40, "mean_eV": 0.1, "range_eV": [-0.77, 1.09]}], "median minutes for one hole on 32 CPUs, with each functional starting from the last one's orbitals": {"PBEsol": 7.6, "r²SCAN": 6.8, "HSE06": 57.7}, "run_times": ["single points of the ground state in VASP, in PBEsol, then r²SCAN, then HSE06 (280 atoms): 6,318 s on 32 vCPUs (Intel Xeon).", "single points with a core hole in VASP, in PBEsol, then r²SCAN, then HSE06, 5 runs (280 atoms): 3,686 to 6,563 s each on 32 vCPUs (AMD EPYC, Intel Xeon)."]}